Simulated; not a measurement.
{"material": "amorphous Si₆₀B₂₂Al₁₈ oxynitride with 41% N", "nominal_atomic_percent": {"Al": 7.22, "B": 8.82, "N": 24.56, "O": 35.34, "Si": 24.06}, "how_its_cells_were_made": "The learned potential PET-MAD-S 1.6 cooled 6 melts of about 99 atoms (starting temperature 3800 to 4400 K) at 100 to 120 K/ps, with its pressure corrected to DFT's, to 45% of their starting temperature, and then to 300 K in a few ps. VASP, in r²SCAN+rVV10 without spin, then relaxed each glass's atoms and volume at 0 K. Springs kept the hot anions from pairing. So fast a quench leaves more disorder than a real glass has, and the composition may really crystallise or unmix.", "caution": "Some of these results are doubtful; see the notes after them.", "cell": "Number 4 of 6. One cell's values scatter about the glass's.", "atoms_in_the_cell": {"Al": 8, "B": 9, "N": 25, "O": 36, "Si": 24}, "structure": {"method": "A learned potential's quench, last relaxed in r²SCAN+rVV10 by our DFT code.", "cubic_cell_side_angstrom": 10.707, "positions_angstrom": {"Al": [[0.92, 3.33, 0.68], [7.06, 6.55, 8.06], [8.77, 9.01, 3.62], [0.62, 8.54, 5.62], [7.4, 5.45, 3.67], [10.52, 10.05, 8.67], [8.09, 1.85, 7.52], [1.73, 0.41, 1.44]], "B": [[9.27, 6.99, 4.89], [0.09, 6.03, 6.65], [9.49, 0.52, 5.2], [0.15, 5.98, 0.66], [1.41, 2.72, 3.22], [9.42, 8.17, 7.61], [8.74, 8.13, 9.72], [1.39, 4.16, 7.18], [7.42, 10.17, 6.32]], "N": [[9.43, 9.3, 9.99], [10.09, 8.01, 4.41], [7.66, 4.88, 7.89], [1.24, 2.8, 7.68], [3.2, 10.25, 0.52], [9.21, 3.05, 6.7], [6.36, 2.23, 6.87], [0.34, 3.34, 2.56], [1.11, 6.99, 6.5], [0.5, 9.69, 1.35], [10.22, 9.09, 7.12], [9.51, 5.96, 5.95], [2.43, 4.56, 6.24], [7.91, 7.11, 4.23], [2.65, 7.64, 0.72], [1.31, 5.13, 0.41], [8.19, 9.35, 1.82], [2.72, 1.65, 5.76], [6.75, 5.99, 1.98], [4.24, 9.07, 8.83], [8.61, 7.5, 8.47], [0.02, 1.16, 5.6], [9.61, 5.64, 1.41], [7.23, 4.44, 5.19], [8.0, 2.36, 9.31]], "O": [[7.85, 7.5, 0.06], [5.42, 8.48, 1.2], [8.38, 0.47, 6.23], [3.05, 6.39, 9.23], [9.29, 10.66, 4.03], [0.13, 7.25, 0.14], [7.31, 9.37, 5.21], [1.57, 1.23, 3.26], [6.69, 9.71, 10.1], [3.82, 2.7, 7.9], [3.53, 8.76, 2.88], [7.36, 2.01, 1.28], [1.71, 9.82, 5.1], [10.08, 0.98, 8.21], [9.67, 3.25, 0.52], [1.41, 9.26, 9.51], [5.56, 3.72, 2.27], [6.73, 10.0, 7.48], [2.47, 0.45, 8.41], [9.48, 0.8, 0.55], [0.36, 4.98, 7.53], [5.25, 0.85, 8.95], [8.22, 3.85, 2.81], [6.62, 2.1, 4.01], [6.57, 7.29, 6.62], [4.35, 6.07, 2.95], [1.66, 1.84, 0.5], [4.7, 3.53, 5.11], [2.43, 3.41, 3.77], [7.59, 4.83, 10.51], [5.7, 3.52, 9.26], [5.67, 6.85, 9.06], [3.88, 6.94, 6.97], [4.16, 5.26, 0.59], [5.31, 7.96, 4.44], [2.82, 6.92, 4.67]], "Si": [[3.98, 7.44, 3.72], [7.98, 5.98, 0.84], [6.86, 2.8, 2.58], [6.94, 8.86, 0.77], [6.23, 3.06, 5.37], [3.8, 8.82, 1.28], [3.12, 3.3, 5.25], [8.46, 4.57, 6.43], [2.59, 1.78, 7.48], [1.53, 0.69, 4.93], [5.73, 10.01, 8.81], [9.56, 9.93, 0.87], [10.53, 2.11, 7.06], [2.95, 10.03, 9.5], [1.18, 8.47, 0.36], [9.66, 4.02, 2.03], [4.22, 7.29, 8.52], [8.56, 2.03, 0.13], [6.7, 7.82, 5.18], [7.27, 3.93, 9.2], [5.34, 2.33, 8.23], [5.2, 5.27, 1.83], [2.79, 6.02, 0.09], [2.61, 6.31, 6.16]]}}, "density": {"method": "The volume that VASP's r²SCAN+rVV10 gave after the learned potential's quench.", "known_error": "It was 4% from the measured density (root mean square) in 45 oxide glasses and dense films.", "g_per_cm3": 2.59}, "thermal_conductivity": {"method": "Calculated by the harmonic theory of Allen and Feldman, in r²SCAN+rVV10 without spin, by our plane-wave PAW DFT code. That relaxed the cell's atoms again at its volume, to 0.003 eV/Å, and found its force constants by perturbation theory, at 500 eV and Γ. They were interpolated to 4×4×4 wavevectors, with the long-ranged forces of the Born charges. A mode's diffusivity sums its couplings to the others by the heat flux, and we gave that sum's delta function a Gaussian's standard deviation of 1.7 meV, which is four spacings of the lower half of the modes. The modes have Bose–Einstein statistics, and the structure is frozen at every temperature. Anharmonicity, the long free paths of sound waves, any electrons' heat and a film's interfaces are left out.", "known_error": "It usually reads low, and it failed its check on films. For about 55 bulk oxide glasses at room temperature, it gave a median 0.8 of the measured value, and 0.65 to 1.1 for eight in ten. About a quarter of those were measured as diffusivities, which we multiplied by our own heat capacities. For 19 oxide and nitride films the median was 0.8 too, but that range was 0.5 to 1.6, and it predicted the changes between one laboratory's films no better than assuming none. In–Zn and In–Ga–Zn oxides read 0.45 to 0.75, and no oxide of Hf or Zr could be checked. Other temperatures are nearly unchecked, and the cold values can be much lower still, as Si₃N₄'s was at 100 K.", "at_300_k_w_per_m_k": 1.04, "along_x_y_and_z_at_300_k_w_per_m_k": [1.09, 1.06, 0.956], "by_temperature_w_per_m_k": {"100 K": 0.426, "150 K": 0.648, "200 K": 0.815, "250 K": 0.94, "300 K": 1.04, "400 K": 1.17, "500 K": 1.25, "600 K": 1.3}}, "dielectric_response": {"method": "Perturbation theory in r²SCAN+rVV10 by our DFT code, on a shifted 2×2×2 mesh, with the ions' part from the harmonic modes at Γ. One soft mode can dominate that part in a cell.", "known_error": "These weren't themselves checked against measurements. In 356 oxide cells both constants were a median 2% above those of a method in VASP, whose static constant erred by about 25% against measured oxides. That one was 1.6 to 1.8 times too high for five of nine films with much La or Zr, and only 0.4 to 0.6 of the four highest measured constants, those of Nb₂O₅, SrTa₂O₆, LaLuO₃ and a bismuth borate.", "electronic_dielectric_constant": 2.92, "static_dielectric_constant": 5.84, "mean_born_charges_e": {"Al": 2.71, "B": 1.97, "N": -2.09, "O": -1.83, "Si": 3.28}}, "notes_on_the_results": {"caution": ["In this cell, as last relaxed in r²SCAN+rVV10 by our DFT code, boron has only two neighbours within 2 Å at 1 of 9 sites. The learned potential's fast quench often leaves such atoms, which a real glass needn't have. In r²SCAN+rVV10, cells with them typically have a harmonic mode at 1,800 to 2,100 cm⁻¹, which cells without them lack."]}, "run_times": ["r²SCAN+rVV10 relaxation, perturbation theory with a field and Allen–Feldman sums in our DFT code (102 atoms): 336 s on 16 vCPUs (AMD EPYC)."]}